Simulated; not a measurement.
{"material": "HfNi₂Si₂ on In₂AsP(001)", "family": "metallic compounds on III–V and II–VI semiconductors", "design": {"semiconductor": "In2AsP", "face": "(001)", "contact": "HfNi2Si2"}, "name": "HfNi₂Si₂ on In₂AsP(001)", "semiconductor": "In2AsP", "semiconductor_face": "(001)", "contact": "HfNi2Si2", "contact_structure": "relaxed from COD 1539240", "contact_space_group": "I4/mmm", "spin": "none, so any magnetic order is left out", "terminating_element": null, "segregated_element": null, "method": "Periodic cells of alternating semiconductor and contact, each with two interfaces and its own orientation of the contact, which takes the strain. The learned potential PET-MAD chose each cell's endings and arrangement. Our DFT code then relaxed all but the semiconductor's middle in r²SCAN (PAW, 480 eV). A barrier joins r²SCAN's Fermi level to the bulk's HSE06 band edges through the electrostatic potential in that middle, with spin–orbit coupling in the valence edge. It and the interface energy are means of the cell's two interfaces. The interface energy is against the bulk semiconductor and the strained contact, whose strain energy is the learned potential's, at the chemical potentials given, which are in the middle of any range that is left free, and against the pure element for any added atoms. That with no reservoir has each cell at the potentials that favour it least, of those that the two crystals allow with the difference between the two mixed elements held as given. A relaxation has settled once its forces are under 0.12 eV/Å and the next step promises under 0.03 eV, or once they are under 0.35 eV/Å and two steps have gained under 0.03 eV.", "check_against_measurements": {"summary": "This method failed its comparison with measurements on such contacts. Against 47 published barriers of cleanly laid contacts on III–V crystals, nearly all pure metals and two on an antimony-covered face, it was 0.30 eV off (root mean square), and 0.19 eV too low on average. The difference between two contacts on one crystal was 0.22 eV off, which is worse than the 0.17 eV of predicting none, though the difference between two semiconductors under one metal did beat that. These compounds, the ordered alloys and interface energies are unchecked. So these values are this method's, and aren't known to be a real contact's.", "properties": {}}, "notes": ["with one cell, the barrier is that of the arrangement found, and another search could give a different one", "arsenic's chemical potential is against its layers as r²SCAN relaxed them, which lie much further apart than in grey arsenic", "every interface is clean and at 0 K; the search lets the outer 3 to 4 Å of each crystal mix, which for a reactive metal can take up most or all of the contact, as that may be only 11 Å thick", "the search is short and can miss the lowest arrangement, and the barriers have no image lowering or band bending", "the k-mesh is shifted to leave out the zone's centre, so states at a band's very edge aren't sampled; a negative barrier means that the Fermi level lies in the band, and its size is rough", "VASP supplied the band edges' small steps from the k-mesh to the true extrema, and the spin–orbit shift", "the two mixed elements' chemical potentials differ as the energies of formation of InAs and InP do, or as nearly as the contact allows", "In₂AsP is an ordered crystal, which stands for the alloy with equal parts"], "caution": "Some of these results are doubtful; see the notes after them.", "electron_barrier_eV": 0.12, "hole_barrier_eV": 0.63, "hse06_band_gap_eV": 0.75, "interface_energy_J_per_m2": 0.53, "interface_energy_with_no_reservoir_J_per_m2": 2.22, "values_are": "means over the cells", "cells_without_a_result": 0, "barrier_standard_error_eV": 0.14, "barrier_standard_error_is": "from the 0.14 eV by which such a contact's cells usually scatter", "chemical_potentials_against_the_elements_eV": {"In": -0.37, "As": -0.39, "P": -0.37, "Hf": -1.29, "Ni": -0.65, "Si": -0.65}, "cells": [{"contact_face": "(001)", "contact_strains_percent": [2.1, 2.0], "area_angstrom2": 72.2, "formula": "As21Hf20In36Ni30P21Si30", "electron_barrier_eV": 0.12, "hole_barrier_eV": 0.63, "interface_energy_J_per_m2": 0.53, "k_mesh": [4, 4, 1], "largest_force_eV_per_angstrom": 0.057, "relaxation_settled": true, "thickest_mixed_layer_angstrom": 0.0, "contact_atoms": 80, "contact_atoms_over_3.6_angstrom_from_the_semiconductors": 60, "structure_from_the_learned_potential": {"lattice_angstrom": [[8.495, 0.0, 0.0], [0.0, 8.496, 0.0], [0.415, -2.991, 44.344]], "species": ["Ni", "Ni", "Ni", "Ni", "Ni", "Ni", "Ni", "Ni", "Ni", "Ni", "Si", "Si", "Si", "Si", "Si", "Hf", "Hf", "Hf", "Hf", "Hf", "P", "P", "P", "P", "P", "In", "In", "In", "In", "As", "As", "As", "As", "In", "In", "In", "In", "P", "P", "P", "P", "In", "In", "In", "In", "As", "As", "As", "As", "In", "In", "In", "In", "P", "P", "P", "P", "In", "In", "In", "In", "As", "As", "As", "As", "In", "In", "In", "In", "P", "P", "P", "P", "In", "In", "In", "In", "As", "As", "As", "As", "In", "In", "In", "In", "P", "P", "P", "P", "In", "In", "In", "In", "As", "As", "As", "As", "As", "Hf", "Hf", "Hf", "Hf", "Hf", "Si", "Si", "Si", "Si", "Si", "Ni", "Ni", "Ni", "Ni", "Ni", "Ni", "Ni", "Ni", "Ni", "Ni", "Si", "Si", "Si", "Si", "Si", "Hf", "Hf", "Hf", "Hf", "Hf", "Si", "Si", "Si", "Si", "Si", "Ni", "Ni", "Ni", "Ni", "Ni", "Ni", "Ni", "Ni", "Ni", "Ni", "Si", "Si", "Si", "Si", "Si", "Hf", "Hf", "Hf", "Hf", "Hf", "Si", "Si", "Si", "Si", "Si"], "cartesian_positions_angstrom": [[0.003, 2.127, -17.432], [5.099, 0.424, -17.43], [3.4, 3.831, -17.429], [5.936, 2.983, -17.419], [2.558, 1.269, -17.419], [4.248, 6.374, -17.412], [0.845, 4.692, -17.404], [7.651, 8.053, -17.404], [6.795, 5.528, -17.381], [1.704, 7.222, -17.381], [6.794, 1.276, -16.275], [1.706, 2.976, -16.273], [5.076, 4.662, -16.237], [3.423, 8.087, -16.238], [8.497, 6.373, -16.19], [5.959, 7.233, -15.159], [2.534, 5.518, -15.157], [7.641, 3.783, -15.137], [0.852, 0.474, -15.136], [4.247, 2.128, -15.104], [6.764, 1.302, -14.071], [1.725, 2.958, -14.069], [5.139, 4.817, -14.022], [3.352, 7.944, -14.022], [8.492, 6.379, -13.95], [8.228, 4.094, -12.202], [0.278, 0.176, -12.202], [4.329, 0.672, -11.875], [4.172, 3.587, -11.878], [6.551, 8.49, -10.622], [1.953, 4.266, -10.623], [6.28, 4.235, -10.418], [2.221, 0.022, -10.416], [6.358, 6.422, -8.966], [6.397, 2.071, -8.938], [2.135, 6.334, -8.963], [2.097, 2.186, -8.939], [8.495, 6.372, -7.501], [8.495, 2.124, -7.501], [4.247, 6.372, -7.501], [4.247, 2.124, -7.501], [0.0, 0.0, -6.048], [8.495, 4.248, -6.048], [4.247, 0.0, -6.048], [4.247, 4.248, -6.048], [6.371, 8.496, -4.501], [6.371, 4.248, -4.501], [2.124, 8.496, -4.501], [2.124, 4.248, -4.501], [6.371, 6.372, -2.952], [6.371, 2.124, -2.952], [2.124, 6.372, -2.952], [2.124, 2.124, -2.952], [8.495, 6.372, -1.5], [8.495, 2.124, -1.5], [4.247, 6.372, -1.5], [4.247, 2.124, -1.5], [0.0, 0.0, -0.047], [8.495, 4.248, -0.047], [4.247, 0.0, -0.047], [4.247, 4.248, -0.047], [6.371, 8.496, 1.5], [6.371, 4.248, 1.5], [2.124, 8.496, 1.5], [2.124, 4.248, 1.5], [6.371, 6.372, 3.048], [6.371, 2.124, 3.048], [2.124, 6.372, 3.048], [2.124, 2.124, 3.048], [8.495, 6.372, 4.501], [8.495, 2.124, 4.501], [4.247, 6.372, 4.501], [4.247, 2.124, 4.501], [0.0, 0.0, 5.954], [8.495, 4.248, 5.954], [4.247, 0.0, 5.954], [4.247, 4.248, 5.954], [6.371, 8.496, 7.501], [6.371, 4.248, 7.501], [2.124, 8.496, 7.501], [2.124, 4.248, 7.501], [6.415, 6.373, 9.062], [6.32, 2.123, 9.063], [2.072, 6.34, 9.026], [2.17, 2.156, 9.027], [4.23, 6.46, 10.419], [0.013, 2.019, 10.418], [8.492, 6.165, 10.605], [4.246, 2.319, 10.609], [0.67, 8.383, 11.736], [3.574, 0.098, 11.733], [0.186, 3.924, 12.152], [4.054, 4.559, 12.154], [6.364, 4.238, 13.928], [4.796, 7.598, 13.994], [7.938, 0.878, 13.994], [2.946, 2.492, 14.014], [1.29, 5.99, 14.016], [0.45, 3.39, 15.194], [3.78, 5.089, 15.195], [2.113, 8.489, 15.236], [5.506, 1.708, 15.269], [7.218, 6.771, 15.272], [6.361, 4.238, 16.287], [4.646, 7.658, 16.324], [8.079, 0.82, 16.326], [2.962, 2.54, 16.339], [1.269, 5.935, 16.341], [5.513, 5.94, 17.471], [7.211, 2.537, 17.47], [8.049, 5.082, 17.485], [4.676, 3.391, 17.486], [6.363, 8.484, 17.497], [2.969, 6.792, 17.501], [1.264, 1.681, 17.502], [2.116, 4.237, 17.508], [3.814, 0.845, 17.517], [0.417, 7.631, 17.517], [3.823, 5.088, 18.708], [0.411, 3.385, 18.707], [5.523, 1.694, 18.71], [2.117, 8.484, 18.72], [7.206, 6.779, 18.71], [4.666, 7.633, 19.866], [1.265, 5.932, 19.862], [6.363, 4.234, 19.861], [2.966, 2.536, 19.862], [8.061, 0.836, 19.865], [3.817, 5.086, 21.004], [0.415, 3.385, 21.003], [5.515, 1.689, 21.005], [2.114, 8.483, 21.012], [7.213, 6.782, 21.005], [5.515, 5.931, 22.213], [2.116, 4.234, 22.208], [7.213, 2.535, 22.212], [3.815, 0.839, 22.212], [0.415, 7.631, 22.216], [2.965, 6.782, 22.214], [8.064, 5.084, 22.214], [4.665, 3.387, 22.214], [1.265, 1.688, 22.215], [6.366, 8.484, 22.212], [4.666, 7.633, 23.414], [1.269, 5.93, 23.423], [6.367, 4.233, 23.422], [2.965, 2.538, 23.421], [8.062, 0.838, 23.424], [5.513, 1.686, 24.558], [2.116, 8.482, 24.563], [7.212, 6.779, 24.564], [3.815, 5.079, 24.558], [0.417, 3.382, 24.562], [4.663, 7.631, 25.704], [1.269, 5.92, 25.719], [6.367, 4.223, 25.715], [2.96, 2.543, 25.715], [8.057, 0.845, 25.719]]}, "structure_relaxed_in_r2scan": {"lattice_angstrom": [[8.495, 0.0, 0.0], [0.0, 8.496, 0.0], [0.415, -2.991, 44.381]], "species": ["Ni", "Ni", "Ni", "Ni", "Ni", "Ni", "Ni", "Ni", "Ni", "Ni", "Si", "Si", "Si", "Si", "Si", "Hf", "Hf", "Hf", "Hf", "Hf", "P", "P", "P", "P", "P", "In", "In", "In", "In", "As", "As", "As", "As", "In", "In", "In", "In", "P", "P", "P", "P", "In", "In", "In", "In", "As", "As", "As", "As", "In", "In", "In", "In", "P", "P", "P", "P", "In", "In", "In", "In", "As", "As", "As", "As", "In", "In", "In", "In", "P", "P", "P", "P", "In", "In", "In", "In", "As", "As", "As", "As", "In", "In", "In", "In", "P", "P", "P", "P", "In", "In", "In", "In", "As", "As", "As", "As", "As", "Hf", "Hf", "Hf", "Hf", "Hf", "Si", "Si", "Si", "Si", "Si", "Ni", "Ni", "Ni", "Ni", "Ni", "Ni", "Ni", "Ni", "Ni", "Ni", "Si", "Si", "Si", "Si", "Si", "Hf", "Hf", "Hf", "Hf", "Hf", "Si", "Si", "Si", "Si", "Si", "Ni", "Ni", "Ni", "Ni", "Ni", "Ni", "Ni", "Ni", "Ni", "Ni", "Si", "Si", "Si", "Si", "Si", "Hf", "Hf", "Hf", "Hf", "Hf", "Si", "Si", "Si", "Si", "Si"], "cartesian_positions_angstrom": [[0.001, 2.128, -17.452], [5.103, 0.429, -17.451], [3.397, 3.828, -17.457], [5.935, 2.976, -17.439], [2.563, 1.28, -17.44], [4.249, 6.376, -17.416], [0.846, 4.7, -17.416], [7.652, 8.055, -17.417], [6.794, 5.532, -17.392], [1.704, 7.22, -17.39], [6.8, 1.279, -16.274], [1.7, 2.98, -16.279], [5.082, 4.655, -16.263], [3.417, 8.097, -16.26], [8.496, 6.378, -16.201], [5.956, 7.247, -15.178], [2.54, 5.505, -15.177], [7.637, 3.774, -15.154], [0.864, 0.485, -15.153], [4.248, 2.128, -15.15], [6.737, 1.281, -14.061], [1.758, 2.971, -14.065], [5.143, 4.796, -14.035], [3.352, 7.958, -14.033], [8.498, 6.37, -13.956], [8.189, 4.101, -12.221], [0.311, 0.149, -12.224], [4.34, 0.677, -11.892], [4.159, 3.576, -11.894], [6.567, 8.488, -10.627], [1.933, 4.259, -10.626], [6.268, 4.239, -10.411], [2.23, 0.013, -10.41], [6.361, 6.428, -8.965], [6.401, 2.068, -8.95], [2.134, 6.321, -8.964], [2.094, 2.183, -8.95], [8.495, 6.372, -7.501], [8.495, 2.124, -7.501], [4.247, 6.372, -7.501], [4.247, 2.124, -7.501], [0.0, 0.0, -6.048], [8.495, 4.248, -6.048], [4.247, 0.0, -6.048], [4.247, 4.248, -6.048], [6.371, 8.496, -4.501], [6.371, 4.248, -4.501], [2.124, 8.496, -4.501], [2.124, 4.248, -4.501], [6.371, 6.372, -2.952], [6.371, 2.124, -2.952], [2.124, 6.372, -2.952], [2.124, 2.124, -2.952], [8.495, 6.372, -1.5], [8.495, 2.124, -1.5], [4.247, 6.372, -1.5], [4.247, 2.124, -1.5], [0.0, 0.0, -0.047], [8.495, 4.248, -0.047], [4.247, 0.0, -0.047], [4.247, 4.248, -0.047], [6.371, 8.496, 1.5], [6.371, 4.248, 1.5], [2.124, 8.496, 1.5], [2.124, 4.248, 1.5], [6.371, 6.372, 3.048], [6.371, 2.124, 3.048], [2.124, 6.372, 3.048], [2.124, 2.124, 3.048], [8.495, 6.372, 4.501], [8.495, 2.124, 4.501], [4.247, 6.372, 4.501], [4.247, 2.124, 4.501], [0.0, 0.0, 5.954], [8.495, 4.248, 5.954], [4.247, 0.0, 5.954], [4.247, 4.248, 5.954], [6.371, 8.496, 7.501], [6.371, 4.248, 7.501], [2.124, 8.496, 7.501], [2.124, 4.248, 7.501], [6.432, 6.372, 9.069], [6.306, 2.124, 9.069], [2.069, 6.335, 9.04], [2.175, 2.16, 9.039], [4.239, 6.46, 10.408], [0.006, 2.03, 10.407], [8.497, 6.164, 10.621], [4.24, 2.326, 10.623], [0.688, 8.399, 11.72], [3.554, 0.09, 11.721], [0.178, 3.91, 12.163], [4.059, 4.578, 12.164], [6.363, 4.233, 13.919], [4.764, 7.597, 13.992], [7.962, 0.882, 13.987], [2.94, 2.471, 14.0], [1.291, 6.011, 13.995], [0.464, 3.384, 15.206], [3.769, 5.093, 15.205], [2.117, 8.486, 15.282], [5.495, 1.699, 15.279], [7.232, 6.776, 15.28], [6.363, 4.239, 16.282], [4.644, 7.649, 16.336], [8.082, 0.827, 16.33], [2.961, 2.543, 16.333], [1.271, 5.931, 16.328], [5.516, 5.938, 17.47], [7.212, 2.538, 17.467], [8.049, 5.084, 17.483], [4.679, 3.392, 17.483], [6.365, 8.485, 17.486], [2.962, 6.794, 17.508], [1.268, 1.679, 17.51], [2.116, 4.238, 17.507], [3.812, 0.846, 17.524], [0.42, 7.629, 17.516], [3.82, 5.086, 18.714], [0.411, 3.388, 18.714], [5.525, 1.696, 18.717], [2.115, 8.483, 18.74], [7.205, 6.78, 18.72], [4.659, 7.629, 19.904], [1.271, 5.936, 19.902], [6.365, 4.234, 19.896], [2.958, 2.542, 19.899], [8.066, 0.839, 19.903], [3.819, 5.084, 21.022], [0.412, 3.389, 21.022], [5.514, 1.689, 21.023], [2.112, 8.484, 21.043], [7.214, 6.782, 21.026], [5.515, 5.931, 22.222], [2.115, 4.236, 22.212], [7.212, 2.536, 22.221], [3.817, 0.844, 22.221], [0.412, 7.632, 22.236], [2.962, 6.777, 22.223], [8.06, 5.083, 22.224], [4.666, 3.386, 22.223], [1.263, 1.695, 22.224], [6.368, 8.486, 22.221], [4.664, 7.634, 23.404], [1.264, 5.928, 23.423], [6.364, 4.234, 23.422], [2.964, 2.54, 23.419], [8.063, 0.842, 23.425], [5.521, 1.684, 24.544], [2.113, 8.477, 24.544], [7.213, 6.787, 24.547], [3.807, 5.088, 24.54], [0.42, 3.386, 24.547], [4.665, 7.631, 25.708], [1.271, 5.922, 25.734], [6.369, 4.224, 25.728], [2.958, 2.547, 25.725], [8.057, 0.848, 25.736]]}}], "notes_on_the_results": {"notes": ["in cell 1 the two interfaces together are rich in the semiconductor's anions, as the search could choose among a face's endings and add atoms; a real contact with fewer to draw on could have another barrier", "the search could add or remove atoms at the chemical potentials given, as if from a reservoir, and the interface energy includes what that gained; had the two crystals been their only source, with pure elements left over or the alloy's proportions shifted, the same cells would give 2.22 J/m², or less if those elements reacted in turn", "along (001) this ordered alloy is a stack of pure planes, and the search tried only three of each face's four endings, so which parent compound's layer meets the contact, and a surplus of up to a plane, may come from that limit or from only a slight preference"]}, "run_times": ["structure search with the learned potential PET-MAD (158 atoms): 1,005 s on 16 vCPUs (AMD EPYC).", "r²SCAN relaxation in our DFT code (158 atoms): 293 s on 16 vCPUs (AMD EPYC).", "r²SCAN single point in our DFT code (158 atoms): 1,059 s on 60 vCPUs (Intel Xeon)."]}